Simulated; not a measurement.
{"formula": "CaMnF4", "space_group": "I4/mcm", "property": "band gap", "method": {"name": "HSE06, without phonons or spin–orbit coupling", "program": "our DFT code", "known_error": "We have no test on such salts of divalent manganese, and in our tests on ten ionic halides without moments, to which it gave 4 to 6 eV, HSE06 was 1.1 to 2.6 eV narrower than the measured band gap."}, "notes": ["Excitations within a partly filled d shell can absorb light far below this gap.", "Coordinates of k are in the reciprocal axes of the conventional cell.", "The remaining notes are on the crystal's structure and ground state.", "r²SCAN+U can choose the wrong magnetic order, or give one to a crystal that really has none."], "caution": "The crystal's structure or ground state is in some doubt; see the notes after the results.", "structure": {"cell": {"a": 5.343, "c": 10.664}, "sites": [["Ca", "4a", 0, 0, 0.25], ["Mn", "4d", 0, 0.5, 0], ["F", "16l", 0.2206, 0.7206, 0.1231]], "relaxed_in": "r²SCAN+U (U = 1.7 eV on Mn)", "starting_structure": "a calculated one from the Materials Project"}, "values": {"band_gap_eV": 5.68, "gap_type": "indirect", "valence_top_at": "zone-boundary point k = (0.5, 0.5, 0)", "conduction_bottom_at": "Γ", "least_direct_gap_eV": 5.79, "least_direct_gap_at": "Γ", "sizes_of_the_largest_moments_within_atomic_spheres_μB": {"Mn": 4.3}}, "ground_state": {"method": "r²SCAN+U", "program": "our DFT code", "energy_above_hull_meV_per_atom": 24, "band_gap_eV": 4.5, "magnetic_order": "antiferromagnetic"}, "repeats": [{"of": "a hybrid functional", "report": ["VASP repeated HSE06 on the ground state's structure, at the same band edges, and found a gap of 5.66 eV. It ran on a coarse k-mesh. Its gap is corrected by the change in our DFT code's from that mesh to a finer one, which is under 0.01 eV and is included in that figure.", "Moments in HSE06: Mn 4.30 (4.28 before) μB, with a net moment of 0.00 μB per formula unit."], "run_times": {"this_calculation": ["Our DFT code, HSE06 single point with band energies (12 atoms, 16 k-points, bands at 2 k-points, spin-polarised): 21 s on 16 vCPUs (Intel Xeon)."]}}], "notes_on_the_results": {"notes": ["The remaining notes are on the crystal's structure and ground state.", "Another structure of this formula, one from Alexandria in space group C2/c, lies 12 meV per atom below the crystal."]}, "run_times": {"this_property": ["Our DFT code, HSE06 single point with band energies (12 atoms, 32 k-points, bands at 2 k-points, spin-polarised): 51 s on 16 vCPUs (Intel Xeon)."]}}